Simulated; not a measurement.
{"formula": "SrTm2O4", "space_group": "Pnma", "property": "lattice thermal conductivity", "of": {"temperature_K": 600}, "method": {"name": "the phonons' Boltzmann equation with three-phonon, four-phonon and isotope scattering, and wave-like tunnelling between branches, on forces from r²SCAN", "program": "Our DFT code, phono3py 4.13 and FourPhonon 1.3, with our own scripts for the force constants", "known_error": "In our test of r²SCAN near 300 K on 7 crystals with such strongly damped phonons, it was typically a factor of 1.4 from the measured value, and mostly too low."}, "notes": ["The conductivity is a mean over directions, for the perfect lattice as it is at 0 K, whether or not that survives to this temperature.", "The force constants were fitted to the forces in 50 randomly displaced supercells, with Born charges found by perturbation theory in our DFT code with r²SCAN.", "The strongest bonds set the cubic forces' share, which says little of a loosely held atom.", "The carriers' medians are weighted by the heat that each mode carries, and that of the free path needn't be the product of the other two. These medians follow whichever modes still carry the heat, so more scattering can raise them.", "The carriers' speed along a direction is only its part that way, and the figures that name no direction are of the mean.", "Branches are counted from the lowest at each wavevector.", "The phonons' mesh has 195 wavevectors, and a listed mode's share of the heat is that of all its equivalent wavevectors together. The modes nearest Γ also stand for the longer waves that the mesh misses, so their shares, and those of the lowest frequencies, depend on the mesh.", "Tunnelling between branches is in the conductivity, and is left out of the shares of the heat and of the medians.", "The 4f levels of Tm, which scatter phonons and hold heat in a real crystal, are left out.", "An element's sites are numbered in the order in which the structure lists them.", "Wavevectors q are in the reciprocal axes of the conventional cell.", "Our tests of these vibrations against measurement had no crystal with a partly filled 4f shell in the core.", "The remaining notes are on the crystal's structure and ground state.", "Tm is calculated as trivalent, with its 4f electrons held in the core, so their moment and levels are left out. Its PAW file is pslibrary's, regenerated with an added f projector that was set by agreement with VASP.", "Tm's empty 4f level may really lie below the conduction band, and narrow the gap.", "The gap in r²SCAN is usually too narrow, unless a real 4f level lies inside it."], "caution": "Some of these results are doubtful; see the notes after them.", "values": {"conductivity_W_per_m_K": 3.1, "conductivity_by_axis_W_per_m_K": {"a": 2.2, "b": 4.8, "c": 2.1}, "isotopically_pure_conductivity_W_per_m_K": 3.1, "conductivity_in_100_nm_grains_W_per_m_K": 2.5, "conductivity_by_axis_within_one_100_nm_grain_W_per_m_K": {"a": 1.8, "b": 4.0, "c": 1.7}, "frequency_below_which_heat_is_carried_in_100_nm_grains_cm-1": {"50%": 76, "90%": 162}, "percent_of_heat_by_the_lowest_three_branches_in_100_nm_grains": 42, "lattice_thermal_diffusivity_mm2_per_s": 1.1, "isochoric_heat_capacity_MJ_per_m3_K": 2.82, "heat_carriers": {"median_free_path_nm": 14, "median_speed_km_per_s": 2.6, "median_lifetime_ps": 4.9, "percent_of_heat_capacity_that_carries_half_the_heat": 0.88}, "heat_carriers_along_the_best_direction": {"median_speed_km_per_s": 2.0, "median_lifetime_ps": 3.0, "percent_of_heat_capacity_that_carries_half_the_heat": 1.4}, "heat_carriers_along_the_worst_direction": {"median_speed_km_per_s": 2.1, "median_lifetime_ps": 9.1, "percent_of_heat_capacity_that_carries_half_the_heat": 0.21}, "frequency_below_which_heat_is_carried_cm-1": {"50%": 62, "90%": 152}, "percent_of_heat_by_frequency_cm-1": {"0 to 20": 4, "20 to 40": 22, "40 to 60": 22, "60 to 80": 14, "80 to 100": 9, "100 to 120": 9, "120 to 140": 7, "140 to 160": 5, "160 to 180": 2, "180 to 200": 2, "over 200": 4}, "percent_of_heat_by_branch": {"1": 17, "2": 21, "3": 13, "4": 3, "5": 6, "6": 1, "7 to 84": 38}, "modes_that_carry_the_most_heat": [{"branch": 3, "at": "q = (0, 1/13, 0)", "equivalent_wavevectors": 2, "frequency_cm-1": 46, "speed_km_per_s": 5.8, "lifetime_ps": 22, "percent_of_heat": 5.6}, {"branch": 2, "at": "q = (1/5, 1/13, 1/3)", "equivalent_wavevectors": 8, "frequency_cm-1": 44, "speed_km_per_s": 3.0, "lifetime_ps": 14, "percent_of_heat": 3.2}, {"branch": 3, "at": "q = (1/5, 1/13, 0)", "equivalent_wavevectors": 4, "frequency_cm-1": 54, "speed_km_per_s": 5.3, "lifetime_ps": 9.0, "percent_of_heat": 3.1}, {"branch": 2, "at": "q = (0, 1/13, 1/3)", "equivalent_wavevectors": 4, "frequency_cm-1": 39, "speed_km_per_s": 3.0, "lifetime_ps": 21, "percent_of_heat": 2.7}, {"branch": 3, "at": "q = (1/5, 0, 0)", "equivalent_wavevectors": 2, "frequency_cm-1": 33, "speed_km_per_s": 4.8, "lifetime_ps": 15, "percent_of_heat": 2.1}, {"branch": 2, "at": "q = (1/5, 1/13, 0)", "equivalent_wavevectors": 4, "frequency_cm-1": 32, "speed_km_per_s": 3.1, "lifetime_ps": 17, "percent_of_heat": 2.1}, {"branch": 1, "at": "q = (0, 0, 1/3)", "equivalent_wavevectors": 2, "frequency_cm-1": 27, "speed_km_per_s": 2.8, "lifetime_ps": 25, "percent_of_heat": 2.0}, {"branch": 2, "at": "q = (1/5, 0, 0)", "equivalent_wavevectors": 2, "frequency_cm-1": 19, "speed_km_per_s": 2.8, "lifetime_ps": 40, "percent_of_heat": 2.0}], "heat_capacity_weighted_anharmonic_linewidth_percent_of_frequency": 4.9, "cubic_forces_at_classical_thermal_displacements_percent_of_harmonic": 21, "four_phonon_percent_of_heat_carrying_phonons_scattering": 11, "tunnelling_percent_of_conductivity": 18}, "structure": {"cell": {"a": 9.966, "b": 3.344, "c": 11.744}, "sites": [["Sr", "4c", 0.2467, 0.25, 0.1504], ["Tm", "4c", 0.0745, 0.25, 0.388], ["Tm", "4c", 0.0781, 0.25, 0.8907], ["O", "4c", 0.0747, 0.25, 0.5764], ["O", "4c", 0.2898, 0.25, 0.8296], ["O", "4c", 0.3773, 0.25, 0.5201], ["O", "4c", 0.4827, 0.25, 0.2834]], "relaxed_in": "r²SCAN", "starting_structure": "a measured one from the Crystallography Open Database"}, "ground_state": {"method": "r²SCAN", "program": "our DFT code", "energy_above_hull_meV_per_atom": 0, "magnetic_order_without_4f_moments": "none"}, "notes_on_the_results": {"notes": ["The conductivity would be 11% higher without four-phonon scattering, and 1% lower in the relaxation-time approximation.", "Our own correction for the longest sound waves, which phono3py's mesh samples poorly, gives 12% of the conductivity.", "The grains' walls are taken to scatter every phonon. The conductivity in grains includes 0.54 W/(m K) of tunnelling, which was calculated again with the walls' scattering added to the modes' widths. The values by axis within one grain include tunnelling.", "Tunnelling isn't calculated again for the mean values without four-phonon scattering and with one isotope of each element, but is held at 0.54 W/(m K).", "By the fitted force constants, the lowest optical mode at Γ is 60 cm⁻¹, moving the atoms mostly along b, with 85% of its kinetic energy on Tm (84% on Tm1); and the lowest mode of the waves that double the cell, at q = (0, 0, 1/2), is 40 cm⁻¹, moving the atoms mostly along a, with 71% of its kinetic energy on Tm (37% on Tm1 and 34% on Tm2), 17% on Sr and 12% on O. Under 40 cm⁻¹ the fit can be off by tens of cm⁻¹, and can hide a weak instability. A mode can be low because its atoms are heavy, so these shares needn't show which atom is held most loosely.", "At 600 K its phonons are strongly damped. Heat then also shifts their frequencies, which is left out, and can change the value by a third or more.", "A separate calculation of its harmonic spectrum, by frozen waves, found no imaginary mode at its own wavevectors."]}, "run_times": {"this_property": ["Drawing of randomly displaced supercells: 2 s on 4 vCPUs (Intel Xeon).", "Our DFT code, r²SCAN single point, 54 runs: from 10 s (140 atoms, 1 k-point) to 33 s (140 atoms, 4 k-points) on 16 vCPUs (AMD EPYC), summing to 15 min.", "Our DFT code, r²SCAN DFPT permittivity and Born charges with their ground state (28 atoms, 24 k-points, 160-point k-mesh for the field's response in a reduced basis): 6.7 min on 16 vCPUs (AMD EPYC).", "phono3py and FourPhonon, phonon Boltzmann transport with three-phonon scattering and randomly sampled four-phonon processes, after a fit of force constants to given forces (28 atoms, 195 three-phonon q-points): 6.1 min on 16 vCPUs (Intel Xeon).", "Together these used 7.3 vCPU-hours."]}}